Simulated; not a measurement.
{"material": "amorphous B₄₅Zn₂₂Al₁₇Ca₁₆ oxide", "nominal_atomic_percent": {"Al": 7.36, "B": 19.48, "Ca": 6.93, "O": 56.71, "Zn": 9.52}, "how_its_cells_were_made": "The learned potential PET-MAD-S 1.6 cooled 6 melts of about 100 atoms (starting temperature 2600 to 3400 K) at 71 to 94 K/ps, with its pressure corrected to DFT's, to 45% of their starting temperature, and then to 300 K in a few ps. VASP, in r²SCAN+rVV10 without spin, then relaxed each glass's atoms and volume at 0 K. Springs kept the hot anions from pairing. So fast a quench leaves more disorder than a real glass has, and the composition may really crystallise or unmix.", "caution": "Some of these results are doubtful; see the notes after them.", "cell": "Number 5 of 6. One cell's values scatter about the glass's.", "atoms_in_the_cell": {"Al": 8, "B": 20, "Ca": 7, "O": 58, "Zn": 9}, "structure": {"method": "A learned potential's quench, last relaxed in r²SCAN+rVV10 by our DFT code.", "cubic_cell_side_angstrom": 10.704, "positions_angstrom": {"Al": [[2.76, 10.53, 0.44], [0.84, 4.54, 9.87], [6.46, 0.76, 4.84], [0.46, 1.9, 9.88], [1.92, 3.65, 7.15], [0.85, 8.99, 2.53], [5.62, 6.88, 1.82], [3.45, 5.15, 0.72]], "B": [[10.05, 6.9, 9.99], [9.39, 1.31, 4.72], [4.26, 9.18, 8.89], [4.71, 10.65, 6.83], [5.36, 9.22, 3.26], [5.0, 2.77, 10.57], [4.2, 1.7, 1.89], [6.9, 8.49, 6.38], [8.07, 3.93, 8.43], [9.37, 7.85, 5.14], [4.81, 7.0, 4.4], [6.45, 3.61, 5.14], [2.76, 3.37, 2.85], [0.18, 9.94, 5.11], [1.25, 8.75, 7.13], [10.42, 3.54, 5.25], [10.49, 6.65, 1.8], [8.61, 1.5, 8.45], [8.37, 1.74, 1.72], [10.09, 0.28, 1.36]], "Ca": [[8.1, 9.51, 3.13], [6.33, 0.18, 10.31], [9.99, 9.88, 8.86], [10.67, 3.48, 2.44], [2.41, 7.68, 10.28], [2.1, 1.32, 5.24], [6.1, 3.94, 2.55]], "O": [[9.68, 5.55, 2.01], [3.17, 2.44, 6.95], [1.82, 2.76, 3.56], [5.67, 0.86, 6.43], [4.02, 9.69, 10.17], [4.18, 6.72, 0.88], [5.1, 6.18, 3.4], [2.09, 1.01, 9.99], [9.8, 9.1, 4.75], [1.93, 9.23, 1.2], [10.4, 4.84, 4.78], [10.39, 5.76, 9.3], [7.06, 7.51, 7.18], [6.93, 5.81, 1.52], [4.69, 4.02, 0.19], [0.43, 7.29, 2.81], [5.2, 1.83, 0.91], [4.48, 8.4, 4.03], [6.81, 9.43, 5.57], [1.96, 7.88, 6.26], [4.07, 2.77, 2.75], [1.34, 9.69, 4.13], [7.94, 0.38, 8.78], [2.23, 5.45, 10.25], [7.14, 4.7, 4.61], [7.66, 0.65, 1.36], [4.94, 10.1, 8.09], [10.66, 7.16, 0.51], [1.36, 3.26, 8.77], [6.3, 2.48, 4.41], [0.6, 9.83, 6.52], [7.9, 2.6, 7.86], [9.48, 2.71, 4.65], [0.63, 3.08, 6.11], [2.57, 4.49, 2.11], [3.61, 10.42, 6.1], [9.19, 7.78, 9.42], [8.21, 0.67, 4.56], [9.73, 1.43, 2.08], [6.03, 8.58, 2.24], [9.9, 7.24, 6.26], [10.5, 0.41, 0.09], [10.07, 9.79, 2.03], [5.78, 3.87, 6.31], [8.01, 4.98, 7.57], [4.83, 6.73, 5.72], [8.39, 7.34, 4.35], [5.1, 2.19, 9.32], [5.64, 10.5, 3.58], [2.19, 5.33, 6.88], [8.05, 3.06, 1.83], [8.18, 3.93, 9.75], [3.36, 0.68, 1.84], [9.98, 1.58, 8.56], [3.98, 7.92, 8.56], [0.23, 3.3, 0.26], [10.56, 0.65, 4.92], [1.19, 8.61, 8.45]], "Zn": [[3.16, 1.8, 8.69], [5.85, 2.46, 7.55], [8.88, 6.65, 7.85], [2.93, 9.02, 5.01], [3.42, 6.79, 7.12], [8.27, 4.79, 0.67], [0.76, 6.12, 5.89], [8.72, 5.52, 3.83], [6.52, 5.71, 6.34]]}}, "density": {"method": "The volume that VASP's r²SCAN+rVV10 gave after the learned potential's quench.", "known_error": "It was 4% from the measured density (root mean square) in 45 oxide glasses and dense films.", "g_per_cm3": 3.02}, "thermal_conductivity": {"method": "Calculated by the harmonic theory of Allen and Feldman, in r²SCAN+rVV10 without spin, by our plane-wave PAW DFT code. That relaxed the cell's atoms again at its volume, to 0.003 eV/Å, and found its force constants by perturbation theory, at 500 eV and Γ. They were interpolated to 4×4×4 wavevectors, with the long-ranged forces of the Born charges. A mode's diffusivity sums its couplings to the others by the heat flux, and we gave that sum's delta function a Gaussian's standard deviation of 1.4 meV, which is four spacings of the lower half of the modes. The modes have Bose–Einstein statistics, and the structure is frozen at every temperature. Anharmonicity, the long free paths of sound waves, any electrons' heat and a film's interfaces are left out.", "known_error": "It usually reads low, and it failed its check on films. For about 55 bulk oxide glasses at room temperature, it gave a median 0.8 of the measured value, and 0.65 to 1.1 for eight in ten. About a quarter of those were measured as diffusivities, which we multiplied by our own heat capacities. For 19 oxide and nitride films the median was 0.8 too, but that range was 0.5 to 1.6, and it predicted the changes between one laboratory's films no better than assuming none. In–Zn and In–Ga–Zn oxides read 0.45 to 0.75, and no oxide of Hf or Zr could be checked. Other temperatures are nearly unchecked, and the cold values can be much lower still, as Si₃N₄'s was at 100 K.", "at_300_k_w_per_m_k": 0.671, "along_x_y_and_z_at_300_k_w_per_m_k": [0.593, 0.831, 0.588], "by_temperature_w_per_m_k": {"100 K": 0.393, "150 K": 0.513, "200 K": 0.587, "250 K": 0.636, "300 K": 0.671, "400 K": 0.718, "500 K": 0.748, "600 K": 0.769}}, "dielectric_response": {"method": "Perturbation theory in r²SCAN+rVV10 by our DFT code, on a shifted 2×2×2 mesh, with the ions' part from the harmonic modes at Γ. One soft mode can dominate that part in a cell.", "known_error": "These weren't themselves checked against measurements. In 356 oxide cells both constants were a median 2% above those of a method in VASP, whose static constant erred by about 25% against measured oxides. That one was 1.6 to 1.8 times too high for five of nine films with much La or Zr, and only 0.4 to 0.6 of the four highest measured constants, those of Nb₂O₅, SrTa₂O₆, LaLuO₃ and a bismuth borate.", "electronic_dielectric_constant": 2.69, "static_dielectric_constant": 7.37, "mean_born_charges_e": {"Al": 2.69, "B": 2.1, "Ca": 2.37, "O": -1.7, "Zn": 2.04}}, "notes_on_the_results": {"caution": ["In this cell, as last relaxed in r²SCAN+rVV10 by our DFT code, boron has only two neighbours within 2 Å at 1 of 20 sites. The learned potential's fast quench often leaves such atoms, which a real glass needn't have. In r²SCAN+rVV10, cells with them typically have a harmonic mode at 1,800 to 2,100 cm⁻¹, which cells without them lack."]}, "run_times": ["r²SCAN+rVV10 relaxation, perturbation theory with a field and Allen–Feldman sums in our DFT code (102 atoms): 584 s on 16 vCPUs (AMD EPYC)."]}